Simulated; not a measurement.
{"formula": "Ca4NiO6", "space_group": "R-3c", "property": "Bader charges", "method": {"name": "r²SCAN+U (U = 2.4 eV on Ni), with Bader's analysis of the density", "program": "our DFT code", "known_error": "In our tests on over 100 crystals, our DFT code's and VASP's mean charges of an element differed by 0.01 e in the median, and by about 0.3 e at most, in perchlorates, where our DFT code's match a calculation with all the electrons."}, "notes": ["Sites are numbered by element in the order of the structure's list, and are given only where an element's atoms differ by 0.05 e or more.", "A Bader charge is not an oxidation state: in a salt it's usually smaller, and in an alloy it also counts how the atoms share the space.", "Our own script averages the atoms' charges, and gives any maximum of the density on a bond between two like atoms of a non-metal or metalloid to those atoms.", "The remaining notes are on the crystal's structure and ground state.", "In a compound of low-spin Fe, Co or Ni without moments, the gap in r²SCAN+U can be too wide as well as too narrow."], "values": {"mean_charges_e": {"Ca": 1.56, "Ni": 1.44, "O": -1.28}, "charges_of_unlike_sites_e": {"Ca1": 1.5, "Ca2": 1.58}, "mean_basin_volumes_Å3": {"Ca": 11.5, "Ni": 6.8, "O": 13.3}}, "structure": {"cell": {"a": 9.093, "c": 11.076}, "sites": [["Ca", "6a", 0, 0, 0.25], ["Ca", "18e", 0.3714, 0, 0.25], ["Ni", "6b", 0, 0, 0], ["O", "36f", 0.0296, 0.1847, 0.4005]], "relaxed_in": "r²SCAN+U (U = 2.4 eV on Ni)", "starting_structure": "a guess, made by putting other elements into another crystal's structure, and relaxing or resizing it with learned potentials"}, "ground_state": {"method": "r²SCAN+U", "program": "our DFT code", "energy_above_hull_meV_per_atom": 4, "magnetic_order": "none"}, "run_times": {"this_property": ["Our DFT code, r²SCAN+U single point with Bader charges (22 atoms, 128 k-points): 16 s on 4 vCPUs (AMD EPYC)."]}}